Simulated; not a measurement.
{"step": "RhF6* → RhF5* + F*", "covered_by": "H*, 10 in the cell, or 9.9 a nm²", "face": "Rh(111)", "about": "Part of a network of reactions for the thermal atomic layer deposition of Rh on itself. The slab was cut from the crystal at rev-vdW-DF2's lattice (a = 3.811 Å), and is 6.6 Å thick, with its lowest 50% of atoms held. In rev-vdW-DF2's tests of this slab with Cl, CO and an adatom, a finer k-mesh than the energies' moved an energy of adsorption by up to 0.01 eV (0.6%), a wider cell (where the site was the same) by 0.04 eV (2.1%), and more held layers by 0.06 eV (3.0%), where the percentages are of those energies' mean size. The clean slab has no moment in rev-vdW-DF2, but r²SCAN+rVV10 has a magnetic state that is 3 meV an atom lower, which isn't used.", "method": "Plane-wave PAW DFT in our DFT code. rev-vdW-DF2 made the structures and vibrations, from starts that learned potentials proposed, and r²SCAN+rVV10, optB88-vdW and RPBE are single points on those structures. optB88-vdW is close kin to rev-vdW-DF2, so their agreement shows little. RPBE has no dispersion, so it binds large fragments too weakly, to the slab and to each other. A star marks what is adsorbed. Energies are electronic, with no zero-point energy unless they say so. PET-MAD ran with D3 dispersion. The slab is Rh64, with its lowest 32 atoms held, in a cell of 1.01 nm² by 25 Å, with a dipole correction. Its k-mesh is 2×2 shifted for structures and 3×3 shifted for energies, which are extrapolated from a Gaussian smearing of 0.2 eV. Each energy had a search for lower electronic states. rev-vdW-DF2's also tested for a magnet, and the other methods have spin only where it found one. In a bond or a structure the slab's atoms are marked (s) and the layer's (l), and z is from the slab's highest atom under the layer alone. Atoms count as bonded within 1.22 times the sum of their covalent radii plus 0.1 Å, and hollows of different stacking aren't told apart. Wavenumbers are with the slab held still, so by the reduced mass the stretch of a bond to one of its atoms is too low, by up to about half where that atom is much the lighter. The layer is held still too, so the stretch of a heavy atom's bond to one of its light atoms can be several times too low. The layer's copies are spectators, and whatever the equation names is added to them. Every structure has that same count, which stay whole on the slab but are arranged anew, and its energy is taken against the layer alone, as its own search arranged it, which needn't be the lowest way. What is added can squeeze the spectators into the rest of a small cell, which can cost more than on a wide face at this coverage. Only a metal atom that is added, bare or in a complex, may bond to spectators, and not if one of its ligands is their like. Any other bond to one counts as another species, and so as another step. Whether such a layer would form, or last at a process's temperature, isn't tested here. Each reactant and product is at its lowest found, in a cell of its own with the whole layer. But RhF6* was sought by landing the free molecule, so a lower form may lie behind a barrier. A path may pass through such a form, and the values still count from the given one.", "the_layer_alone_in_rev-vdW-DF2": {"copies_by_their_bonds": {"H to 3 Rh": 10}}, "search": "The learned potential PET-MAD began 18 scans and 40 guesses with the bonds half made, tried tops in 112 further arrangements of the spectators, and refined the lowest. DFT tried 3 of its lowest paths, and a lower one may exist. Moves between sites, of the spectators too, are taken to be faster than the step.", "known_errors": ["Against 15 barriers of small molecules on Ru, Rh, Ir and NiAl, derived from measurements (three are those of functionals that match molecular beams, one of them RPBE), the mean absolute error was 0.41 eV (46% of the mean size) in rev-vdW-DF2, 0.50 (55%) in r²SCAN+rVV10, 0.35 (39%) in optB88-vdW and 0.16 (18%) in RPBE. On average rev-vdW-DF2 put the 7 from the gas 0.56 eV (77%) too low, the 5 splittings on the surface 0.29 eV (31%) too low and the 3 recombinations 0.28 eV (22%) too high. In rev-vdW-DF2, 29 differences between them of over 0.2 eV (0.87 on average) were 58% off, and 86% had the right sign. So rev-vdW-DF2 missed our pass mark (0.2 eV and 25%, with differences under 50% off and 85% right in sign). RPBE met it. Trends between faces are barely tested. No measured case had a halogen, a precursor or a large ligand, or was on Mo or a silicide.", "In all 26 whole reactions that were checked against tabulated enthalpies (of metal halides, carbonyls and RuO₄), all four methods put the way from the gaseous precursor to the film too far uphill, by a mean 1.6 to 1.9 eV a molecule (47% to 57% of the mean size). Their spread doesn't show this error, and how it's shared among the steps is unknown.", "That check is of clean faces. Among spectators only two values were checked, water's binding among O on Ru and CO's barrier to burning among O on Rh (with 0.44 of a layer, against the measured 0.5), and the mean absolute error was 0.18 eV (20% of the mean size) in rev-vdW-DF2, 0.33 (37%) in r²SCAN+rVV10, 0.18 (21%) in optB88-vdW and 0.27 (30%) in RPBE. These are too few for a pass.", "A lower arrangement may exist. A fragment that is no step's reactant has seldom had such a start.", "Of 161 random states and tops on covered faces, a search twice as long from another seed found one lower by over 0.1 eV for 29 (18%), by 1.12 eV at most, and only a higher one for 25. It found one for 1 of the 2 that had none.", "In 14 random cases with no spin in the narrower cells, VASP's r²SCAN+rVV10 gave the saddles' heights over their two ends within 0.008 eV of this program's on average (1.0% of their mean size), and 0.04 eV at worst."], "outcome": "The top is a saddle that was converged on DFT's forces, with a negative curvature along its mode. DFT relaxations from its two sides gave the structures before and after it. Those could stop at 0.05 eV/Å, so either may be a shelf and no true minimum.", "top_above_the_reactants_eV": {"covered": {"rev-vdW-DF2": 0.68, "r²SCAN+rVV10": 0.62, "optB88-vdW": 0.65, "RPBE": 0.69, "range": "0.07 eV, 11% of their mean size (0.06 eV without RPBE)"}, "clean": {"rev-vdW-DF2": 0.32, "r²SCAN+rVV10": 0.07, "optB88-vdW": 0.3, "RPBE": 0.77}}, "top_above_the_free_molecule_eV": {"covered": {"rev-vdW-DF2": -3.25, "r²SCAN+rVV10": -3.89, "optB88-vdW": -3.51, "RPBE": -2.11, "range": "1.78 eV, 56% of their mean size (0.64 eV without RPBE)", "signs": "agree"}, "clean": {"rev-vdW-DF2": -3.76, "r²SCAN+rVV10": -4.65, "optB88-vdW": -4.01, "RPBE": -2.29}}, "rise_of_the_top_from_the_clean_face_eV": {"rev-vdW-DF2": 0.51, "r²SCAN+rVV10": 0.76, "optB88-vdW": 0.5, "RPBE": 0.18, "range": "0.58 eV, 119% of their mean size (0.26 eV without RPBE)", "signs": "agree"}, "rates": {"about": "By transition-state theory, at kT/h over the highest in free energy of the top and the two sides, with no tunnelling, diffusion or count of equivalent paths. Where two fragments meet, a constant is per site, and is to be multiplied by both coverages. The adsorbate's atoms vibrate harmonically on a rigid slab, with imaginary modes and those under 50 cm⁻¹ raised to that, which understates the entropy of what is loosely bound. They leave out the layer's own vibrations and the entropy of its arrangements. The products apart have no energy here, so no rise to them is counted.", "°C": [200, 300, 400], "forward": {"rev-vdW-DF2_zero_point_change_to_the_top_eV": -0.02, "rev-vdW-DF2_prefactor_over_the_top_at_300_°C_per_s": "7.6e+12", "log10_rate_constant_per_s": {"rev-vdW-DF2": [5.9, 7.1, 8.0], "r²SCAN+rVV10": [6.5, 7.6, 8.5], "optB88-vdW": [6.1, 7.3, 8.2], "RPBE": [5.7, 7.0, 7.9], "range": [0.8, 0.6, 0.6], "range_without_RPBE": [0.6, 0.5, 0.5]}}, "from_the_gas": {"about": "Of an ideal gas that is trapped at every collision, and then either leaves or takes this step, on 15 sites a nm². It assumes a free way to where the path begins, which may be a ready hole in the layer, so the real chance may be orders of magnitude lower.", "collisions_per_site_and_s_at_10_Pa": [5500.0, 5000.0, 4600.0], "log10_chance_per_collision_if_the_way_in_is_free": {"rev-vdW-DF2": [0.0, 0.0, 0.0], "r²SCAN+rVV10": [0.0, 0.0, 0.0], "optB88-vdW": [0.0, 0.0, 0.0], "RPBE": [0.0, 0.0, 0.0], "range": [0.0, 0.0, 0.0], "range_without_RPBE": [0.0, 0.0, 0.0]}}}, "in_rev-vdW-DF2": {"apart": {"RhF6*": "F to 1 Rh (×3)"}, "along_the_path": {"before": {"eV_against_the_top_on_the_structures_mesh": -0.7, "parting_Rh1–F2_Å": 2.01, "bonded": "F to 1 Rh (×3)"}, "top": {"eV_against_the_top_on_the_structures_mesh": 0.0, "parting_Rh1–F2_Å": 2.67, "bonded": "F to 1 Rh (×3)"}, "after": {"eV_against_the_top_on_the_structures_mesh": -0.11, "parting_Rh1–F2_Å": 3.31, "bonded": "F to 1 Rh (×4)"}}, "at_the_top": {"bonds_to_the_slab_Å": {"F2–Rh(s)": [1.98], "F5–Rh(s)": [2.04], "F7–Rh(s)": [2.04]}, "own_bonds_Å": {"Rh1–F3": 1.87, "Rh1–F4": 1.87, "Rh1–F5": 2.01, "Rh1–F6": 1.89, "Rh1–F7": 2.01}, "bader_charge_e": -1.45, "bader_charges_e": {"Rh1": 1.77, "F2": -0.59, "F3": -0.48, "F4": -0.48, "F5": -0.58, "F6": -0.5, "F7": -0.58}, "work_function_eV": {"the_layer_alone": 5.47, "with_it": 7.41}, "moment_of_the_cell_μB": 0.55, "wavenumbers_cm-1": "66i 40 52 61 74 118 132 138 165 166 223 227 235 305 343 399 456 467 558 612 626", "to_the_nearest_spectators_Å": ["F6–H(l) 2.61", "F6–H(l) 2.61", "F5–H(l) 3.07"], "structure_Å": "Rh1 0.00 0.00 3.24; F2 2.03 -1.17 1.97; F3 -0.65 -1.18 4.53; F4 0.70 1.16 4.53; F5 -0.68 -1.38 1.94; F6 -1.59 0.92 2.78; F7 0.86 1.28 1.94; Rh(s) 2.07 -1.20 -0.01; Rh(s) -0.64 -1.20 -0.08; Rh(s) 0.72 1.15 -0.08; H(l) -3.35 0.34 0.94; H(l) -1.96 2.73 0.94; H(l) -0.64 -4.28 0.94"}}, "notes": ["The two faces' tops are bound in unlike ways, so their difference includes a change of path."], "doubts": ["The barrier to getting through the layer from the gas has no estimate here, and may be what limits this step.", "Some of these results are doubtful; see the notes after them."], "notes_on_the_results": {"doubts": ["RhF6* has a moment, but r²SCAN+rVV10 would make the whole slab a magnet. So that method ran without spin, and its energy includes rev-vdW-DF2's change with spin, of -0.07 eV.", "RhF6* on the clean face has a moment, but r²SCAN+rVV10 would make the whole slab a magnet. So that method ran without spin, and its energy includes rev-vdW-DF2's change with spin, of -0.07 eV.", "The top has a moment, but r²SCAN+rVV10 would make the whole slab a magnet. So that method ran without spin, and its energy includes rev-vdW-DF2's change with spin, of -0.01 eV."]}, "run_times": ["a search for a fragment's layers with the learned potential PET-MAD (88 atoms): 686 s on 16 vCPUs (AMD EPYC).", "anneals by molecular dynamics, and relaxations with a learned potential, and not DFT (74 atoms): 103 s on one shared H100.", "relaxations with a learned potential, and not DFT (74 atoms): 1 s on one shared H100.", "rev-vdW-DF2 relaxation of a slab in our DFT code, 4 runs (74 atoms): 26 to 31 s each on 16 vCPUs (AMD EPYC).", "rev-vdW-DF2 single point on a slab in our DFT code, with a search for lower electronic states, 5 runs (74 to 81 atoms): 24 to 1,166 s each on 16 vCPUs (AMD EPYC, Intel Xeon).", "a search for a fragment's poses with the learned potential PET-MAD (71 atoms): 843 s on 16 vCPUs (AMD EPYC).", "a search for a step's saddles with the learned potential PET-MAD, 2 runs (71 to 81 atoms): 796 to 948 s each on 16 vCPUs (AMD EPYC, Intel Xeon).", "a search for a fragment's poses among spectators with the learned potential PET-MAD (81 atoms): 592 s on 16 vCPUs (AMD EPYC).", "rev-vdW-DF2 search for a saddle and its ends in our DFT code, with the learned potential PET-MAD choosing the steps (81 atoms): 2,278 s on 16 vCPUs (Intel Xeon).", "r²SCAN+rVV10 single point on a slab in our DFT code, with a search for lower electronic states, 2 runs (74 to 81 atoms): 272 to 384 s each on 16 vCPUs (Intel Xeon).", "optB88-vdW single point on a slab in our DFT code, with a search for lower electronic states, 2 runs (74 to 81 atoms): 91 to 563 s each on 16 vCPUs (Intel Xeon).", "RPBE single point on a slab in our DFT code, with a search for lower electronic states, 2 runs (74 to 81 atoms): 86 to 218 s each on 16 vCPUs (AMD EPYC, Intel Xeon).", "rev-vdW-DF2 force constants of an adsorbate by finite differences in our DFT code, 2 runs (81 atoms): 564 to 1,399 s each on 16 vCPUs (AMD EPYC, Intel Xeon)."]}